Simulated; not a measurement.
{"formula": "Hf4Ti2Al3N3", "space_group": "C2/c", "property": "Bader charges", "method": {"name": "r²SCAN, with Bader's analysis of the density", "program": "our DFT code", "known_error": "In our tests on over 100 crystals, our DFT code's and VASP's mean charges of an element differed by 0.01 e in the median, and by about 0.3 e at most, in perchlorates, where our DFT code's match a calculation with all the electrons."}, "notes": ["A Bader charge is not an oxidation state: in a salt it's usually smaller, and in an alloy it also counts how the atoms share the space.", "Our own script averages the atoms' charges, and gives any maximum of the density on a bond between two like atoms of a non-metal or metalloid to those atoms.", "Electrons between the atoms, as in an electride, count as an atom's unless the density has a maximum there.", "The values leave out spin–orbit coupling."], "values": {"mean_charges_e": {"Hf": 1.44, "Ti": 1.35, "Al": -0.87, "N": -1.95}, "mean_basin_volumes_Å3": {"Hf": 14.3, "Ti": 10.4, "Al": 21.4, "N": 11.6}}, "structure": {"cell": {"a": 9.362, "b": 5.406, "c": 14.34, "beta": 102.56}, "sites": [["Hf", "8f", 0.114, 0.0832, 0.0918], ["Hf", "8f", 0.2193, 0.0833, 0.4081], ["Ti", "8f", 0.0559, 0.4168, 0.9177], ["Al", "4e", 0, 0.8884, 0.25], ["Al", "8f", 0.1526, 0.4306, 0.2498], ["N", "4c", 0.25, 0.25, 0], ["N", "8f", 0.0825, 0.2524, 0.5]], "relaxed_in": "r²SCAN", "starting_structure": "a calculated one from the Open Quantum Materials Database"}, "ground_state": {"method": "r²SCAN", "program": "our DFT code", "energy_above_hull_meV_per_atom": 34, "magnetic_order": "none"}, "run_times": {"this_property": ["Our DFT code, r²SCAN single point with Bader charges (24 atoms, 243 k-points): 36 s on 16 vCPUs (AMD EPYC)."]}}